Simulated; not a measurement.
{"formula": "RhP3", "space_group": "Im-3", "property": "band gap", "method": {"name": "HSE06, without phonons or spin–orbit coupling", "program": "dft", "known_error": "In our tests HSE06 closed several narrow gaps, of up to 0.3 eV, and an optical one of 0.75 eV. A zero can also be false where the real crystal has a lower symmetry."}, "caution": "The crystal's structure or ground state is in some doubt; see the notes after the results.", "values": {"band_gap_eV": 0.0}, "structure": {"cell": {"a": 8.026}, "sites": [["Rh", "8c", 0.25, 0.25, 0.25], ["P", "24g", 0, 0.1396, 0.355]], "relaxed_in": "r²SCAN", "starting_structure": "a calculated one from the Materials Project"}, "ground_state": {"method": "r²SCAN", "program": "dft", "energy_above_hull_meV_per_atom": 0, "band_gap_eV": 0.0, "magnetic_order": "none"}, "notes_on_the_results": {"notes": ["The valence and conduction bands overlap, by at least 0.13 eV.", "The remaining notes are on the crystal's structure and ground state.", "The ground state's bands, in r²SCAN, touch or overlap only slightly, and that functional can close a real gap."]}, "run_times": {"this_property": ["HSE06 single point with band energies (16 atoms, 4×4×4 k-mesh, bands at 1 k-point): 22 s on 16 vCPUs (AMD EPYC)."]}}